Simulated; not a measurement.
{"formula": "Na2Ba2UO2S4", "space_group": "P-1", "property": "pair of antisites", "of": {"defect": "Ba and Na on each other's sites", "charge": 0}, "method": {"name": "r²SCAN supercell, relaxed in a fixed cell", "program": "dft", "known_error": "It wasn't checked against measurement; in our tests larger cells changed it by up to 0.52 eV, and may change it by more where the two atoms aren't neighbours or leave their sites."}, "notes": ["Two nearby atoms of unlike elements, from among Ba, Na and U, were exchanged in a supercell of 66 atoms that repeats every 11.3 Å, and all atoms were relaxed in the fixed cell.", "Only the neutral defect was calculated, though in a crystal with a gap a charged one may cost less.", "The values leave out spin–orbit coupling.", "The remaining notes are on the crystal's structure and ground state.", "The gap in r²SCAN is typically 20 to 30% too narrow, by our tests."], "structure": {"cell": {"a": 6.394, "b": 6.744, "c": 6.793, "alpha": 81.21, "beta": 67.13, "gamma": 72.77}, "sites": [["Na", "2i", 0.1291, 0.4063, 0.2104], ["Ba", "2i", 0.4187, 0.8095, 0.3247], ["U", "1a", 0, 0, 0], ["O", "2i", 0.2353, 0.0845, 0.0445], ["S", "2i", 0.1016, 0.1988, 0.6177], ["S", "2i", 0.319, 0.6576, 0.8196]], "relaxed_in": "r²SCAN", "starting_structure": "a measured one from the Crystallography Open Database"}, "values": {"energy_to_exchange_two_nearby_atoms_eV": 0.88}, "ground_state": {"method": "r²SCAN", "program": "dft", "energy_above_hull_meV_per_atom": 0, "magnetic_order": "none"}, "notes_on_the_results": {"notes": ["The cheapest pair is Ba–Na (3.83 Å), whose exchange takes 0.88 eV.", "The mean distance to the atoms that were nearest to each site goes from 2.79 to 3.17 Å with Na on Ba's site (2 O, which end at 3.00 to 3.34 Å) and from 2.39 to 2.56 Å with Ba on Na's site (1 O).", "The crystal's gap in r²SCAN is 1.43 eV, and the swap leaves no level deep in it, and no free electrons or holes.", "A learned potential (PET-OMat) gave DFT its first guesses, and found no other low minimum by pushing the atoms around this pair, leaving aside any in which it goes back. Also relaxed: Ba–Na (4.00 Å), 0.13 eV higher; Ba–Na (4.02 Å), 0.17 eV higher; Ba–Na (4.17 Å), 0.26 eV higher; Ba–Na (4.38 Å), 0.26 eV higher. Further pairs were relaxed only with that potential, which puts Na–U (3.70 Å), Ba–U (3.92 Å), Ba–U (3.99 Å) and 2 more higher, though it can misrank them."]}, "run_times": {"this_property": ["The learned potential PET-OMat, relaxations of a supercell with an antisite pair (66 atoms, 10 defect positions): 68 s on 16 vCPUs (AMD EPYC).", "r²SCAN relaxation in a fixed cell, 6 runs (66 atoms, 4 k-points): from 28 s (5 steps) to 37 s (6 steps) on 16 vCPUs (AMD EPYC), summing to 3.4 min.", "r²SCAN single point, 12 runs (66 atoms): from 30 s (4 k-points, spin-polarised) to 45 s (12 k-points) on 16 vCPUs (AMD EPYC), summing to 7.1 min.", "r²SCAN single point, 2 runs (11 atoms): 11 s (24 k-points) and 17 s (72 k-points) on 4 vCPUs (AMD EPYC).", "Together these used 3.1 vCPU-hours.", "Its runs, timed or not, include those on the perfect crystal."]}}